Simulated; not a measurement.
{"formula": "TiIrZnAl", "space_group": "F-43m", "property": "Seebeck coefficient against doping and temperature", "of": {"carriers": "holes"}, "method": {"name": "Boltzmann equation at a constant relaxation time, on HSE06's bands with spin–orbit coupling, as our own script fitted them to its levels and r²SCAN's", "program": "The DFT code and BoltzTraP2 26.3.1", "known_error": "In our tests on 16 doped crystals with gaps under 1 eV in r²SCAN, it missed 66 measured coefficients by 20 μV/K in the median, and nine in ten by under 70."}, "notes": ["BoltzTraP2 interpolated the bands from 157 k-points that symmetry leaves distinct, and misses further points near the edges by about 1 meV.", "In an intermetallic compound of a transition metal, HSE06 can make the gap far too wide.", "Each mass is that of one parabolic band with as many holes and the same conductivity or Seebeck coefficient. Those are of the holes alone, and count the undoped crystal's own among them.", "While one sign of carrier conducts, the coefficient depends on how the relaxation time changes with energy, and not on its length. The second set of values has scattering in proportion to the density of states, which in doped crystals missed measurements by more, nearly always falling short, and sometimes had the wrong sign.", "Doping only moves the Fermi level in the static crystal's bands, which is crude at 10²¹ per cm³. Phonon drag and polarons are left out, and whether the crystal can be so doped or so heated isn't calculated.", "The remaining notes are on the crystal's structure and ground state.", "In an intermetallic compound, boride, carbide or silicide of a transition metal, the gap in r²SCAN can be too wide as well as too narrow."], "structure": {"cell": {"a": 6.117}, "sites": [["Ti", "4a", 0, 0, 0], ["Ir", "4c", 0.25, 0.25, 0.25], ["Zn", "4d", 0.75, 0.75, 0.75], ["Al", "4b", 0.5, 0.5, 0.5]], "relaxed_in": "r²SCAN", "starting_structure": "a calculated one from the Alexandria database"}, "values": {"net_doping_per_cm3": [1e+18, 1e+19, 1e+20, 1e+21], "seebeck_coefficient_microvolt_per_K": {"300 K": [577, 380, 198, 88], "600 K": [620, 510, 319, 165], "900 K": [159, 396, 392, 217]}, "seebeck_coefficient_with_scattering_by_density_of_states_microvolt_per_K": {"300 K": [505, 309, 132, 29], "600 K": [556, 414, 224, 78], "900 K": [160, 337, 291, 130]}, "conductivity_over_relaxation_time_1e18_per_ohm_m_s": {"300 K": [0.036, 0.36, 3.4, 30], "600 K": [0.037, 0.32, 3.2, 30], "900 K": [0.32, 0.45, 3.0, 29]}, "undoped_seebeck_coefficient_microvolt_per_K": {"600 K": 167, "900 K": 118}, "undoped_seebeck_coefficient_with_scattering_by_density_of_states_microvolt_per_K": {"600 K": 268, "900 K": 127}, "undoped_conductivity_over_relaxation_time_1e18_per_ohm_m_s": {"600 K": 0.016, "900 K": 0.32}, "undoped_carriers_of_each_sign_per_cm3": {"600 K": 3.1e+17, "900 K": 6.2e+18}, "fermi_level_below_the_valence_band_top_eV": {"300 K": [-0.11, -0.05, 0.02, 0.15], "600 K": [-0.28, -0.16, -0.04, 0.13], "900 K": [-0.34, -0.28, -0.12, 0.08]}, "conductivity_mass_in_electron_masses": {"300 K": [0.78, 0.78, 0.82, 0.94], "600 K": [0.88, 0.88, 0.89, 0.95], "900 K": [0.94, 0.94, 0.94, 0.97]}, "seebeck_mass_in_electron_masses": {"300 K": [1.9, 1.9, 2.0, 3.1], "600 K": [2.6, 2.7, 2.8, 3.5], "900 K": [3.3, 3.3, 3.3, 3.7]}, "highest_power_factor_over_relaxation_time_1e10_W_per_m_K2_s": {"300 K": 23, "600 K": 81, "900 K": 140}, "doping_at_that_power_factor_per_cm3": {"300 K": 1e+21, "600 K": 1e+21, "900 K": 1e+21}, "seebeck_coefficient_at_that_power_factor_microvolt_per_K": {"300 K": 88, "600 K": 165, "900 K": 217}, "with_a_coefficient_of_at_least_100_microvolt_per_K": {"highest_power_factor_over_relaxation_time_1e10_W_per_m_K2_s": {"300 K": 20}, "doping_at_that_power_factor_per_cm3": {"300 K": 6e+20}, "seebeck_coefficient_at_that_power_factor_microvolt_per_K": {"300 K": 101}}, "gap_of_these_bands_eV": 0.71}, "ground_state": {"method": "r²SCAN", "program": "dft", "energy_above_hull_meV_per_atom": 0, "magnetic_order": "none"}, "notes_on_the_results": {"notes": ["The bands are r²SCAN's, corrected by a fit to HSE06's own levels at 58 k-points. Near the edges the fit misses a point that is left out of it by about 3 meV, on average.", "The bands have a gap of 0.71 eV, against a gap of 0.39 eV in r²SCAN with spin–orbit coupling.", "Within 0.3 eV of their top, the valence bands have maxima at L (4 valleys) and at L (4 valleys, 0.17 eV lower). Valleys with a barrier of under 15 meV between them count as one.", "The undoped crystal's own electrons and holes change the coefficient by 10 μV/K or more up to 10¹⁸ per cm³ at 600 K and up to 10¹⁹ at 900 K, and the second set's often at heavier doping and lower temperature too. Those values hang on the gap, and on giving electrons and holes the same relaxation time.", "The undoped values hang on the gap, and the coefficient above all on the assumption that electrons and holes have the same relaxation time. At 300 K the gap is too wide for the sums to give them.", "The highest power factor is sought among the dopings of 10¹⁷ to 10²¹ per cm³ that give the coefficient the carriers' own sign, and leave the Fermi level within 0.5 eV of the gap. At 300, 600 and 900 K it is still rising at one of those limits. At 300 K its coefficient is under 100 μV/K in size, so the carriers' own conduction of heat would leave a poor thermoelectric."]}, "run_times": {"this_property": ["r²SCAN+SOC single point with band energies, 6 runs (4 atoms, 7×7×7 k-mesh): from 10 s (bands at 10 k-points) to 35 s (bands at 137 k-points) on 4 vCPUs (Intel Xeon), summing to 93 s.", "Gaussian-process model of a hybrid's correction to the bands, 3 runs: 1 to 2 s each on 4 vCPUs (AMD EPYC), summing to 4 s.", "HSE06+SOC single point with band energies, 2 runs (4 atoms, 5×5×5 k-mesh, light settings): 60 s (bands at 20 k-points) and 77 s (bands at 28 k-points) on 16 vCPUs (Intel Xeon).", "BoltzTraP2, band interpolation and Boltzmann transport (4 atoms, 10 bands, 157 irreducible k-points): 14 s on 4 vCPUs (AMD EPYC).", "BoltzTraP2, band interpolation and search for valleys (4 atoms, 10 bands, 157 irreducible k-points): 6 s on 4 vCPUs (AMD EPYC).", "Together these used 44 vCPU-minutes."]}}